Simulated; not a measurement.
{"formula": "SrMgRhZn", "space_group": "R3m", "property": "Bader charges", "method": {"name": "r²SCAN, with Bader's analysis of the density", "program": "our DFT code", "known_error": "In our tests on over 100 crystals, our DFT code's and VASP's mean charges of an element differed by 0.01 e in the median, and by about 0.3 e at most, in perchlorates, where our DFT code's match a calculation with all the electrons."}, "notes": ["A Bader charge is not an oxidation state: in a salt it's usually smaller, and in an alloy it also counts how the atoms share the space.", "Our own script averages the atoms' charges, and gives any maximum of the density on a bond between two like atoms of a non-metal or metalloid to those atoms.", "Electrons between the atoms, as in an electride, count as an atom's unless the density has a maximum there."], "structure": {"cell": {"a": 4.403, "c": 17.132}, "sites": [["Sr", "3a", 0, 0, 0], ["Mg", "3a", 0, 0, 0.188], ["Rh", "3a", 0, 0, 0.8021], ["Zn", "3a", 0, 0, 0.4618]], "relaxed_in": "r²SCAN", "starting_structure": "a calculated one from the Alexandria database"}, "values": {"mean_charges_e": {"Sr": 1.3, "Mg": 1.11, "Rh": -1.98, "Zn": -0.43}, "mean_basin_volumes_Å3": {"Sr": 23.1, "Mg": 14.0, "Rh": 35.9, "Zn": 22.8}}, "ground_state": {"method": "r²SCAN", "program": "our DFT code", "energy_above_hull_meV_per_atom": 83, "magnetic_order": "none"}, "run_times": {"this_property": ["Our DFT code, r²SCAN single point with Bader charges (4 atoms, 2,560 k-points): 27 s on 4 vCPUs (AMD EPYC)."]}}